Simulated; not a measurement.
{"formula": "MgAl0.5Rh1.5O4", "space_group": "Fd-3m", "property": "random alloy", "of": {"alloy": "Mg(Al1-xRhx)2O4", "x": 0.75}, "method": {"name": "r²SCAN on a special quasirandom cell of 112 atoms, at 0 K and without the entropy of mixing; the gap is HSE06's without spin–orbit coupling, self-consistent on one k-point, plus what a dense mesh adds in the end members, and with degenerate band edges averaged", "program": "The DFT code, and icet 4.0 for the arrangement"}, "notes": ["The distances are means over each shared site's 6 nearest atoms.", "The formation energy is relative to hcp Mg, fcc Al, fcc Rh and O₂ molecules.", "Our list of phases has no other structure of this formula, so none was compared."], "caution": "Some of these results are doubtful; see the notes after them.", "structure": {"origin_choice": 2, "cell": {"a": 8.433}, "sites": [["Mg", "8a", 0.125, 0.125, 0.125], [{"Al": 0.25, "Rh": 0.75}, "16d", 0.5, 0.5, 0.5], ["O", "32e", 0.2611, 0.2611, 0.2611]], "relaxed_in": "r²SCAN", "starting_structure": "one between the relaxed MgAl2O4 and MgRh2O4, both begun in the structure of MgAl2O4, which is a measured one from the Crystallography Open Database"}, "values": {"band_gap_eV": 3.4, "band_gap_with_spin_orbit_eV": 3.39, "gap_type": null, "bowing_at_this_x_eV": null, "end_members_gaps_in_this_structure_eV": {"MgAl2O4": 7.18, "MgRh2O4": 3.1}, "mixing_energy_meV_per_atom": -3.2, "interaction_parameter_eV_per_shared_site": -0.06, "formation_energy_eV_per_atom": -1.939, "density_g_per_cm3": 5.67, "volume_Å3_per_atom": 10.71, "volume_above_vegards_law_percent": 0.0, "mean_nearest_neighbour_distances_Å": {"Al–O": 1.93, "Rh–O": 2.05}}, "ground_state": {"method": "r²SCAN", "program": "dft", "energy_above_hull_meV_per_atom": 0}, "notes_on_the_results": {"notes": ["The conduction bottom has only 1% of its weight at Γ, unlike an end member's, so the gap counts as neither direct nor indirect. It may be narrower in a larger cell.", "The bowing has no value, since a band edge is unlike the end members'. Taken as they stand, the gaps would give 10.13 eV.", "That figure is of the gap from X to Γ, which is 7.45 eV in MgAl2O4 and 4.58 in MgRh2O4.", "The structure is the supercell's average, in MgAl2O4's symmetry, and the atoms lie up to 0.20 Å from its sites. A learned potential took the relaxation's first steps, and DFT finished it."], "on_the_method": {"known_error": "In our tests on 13 compounds of Ru, Rh or Os without moments, to which it gave under 2.3 eV, HSE06's gap was always wider than the measured one, by 0.35 eV on average."}}, "run_times": {"this_property": ["r²SCAN single point, 6 runs (14 atoms): from 4 s (4×4×4 k-mesh) to 8 s (4×4×4 k-mesh, spin-polarised) on 4 vCPUs, summing to 34 s.", "r²SCAN relaxation, 2 runs (14 atoms, 4×4×4 k-mesh, 5 steps): 6 to 7 s each on 4 vCPUs.", "r²SCAN relaxation (112 atoms, 2×2×2 k-mesh, 4 steps): 57 s on 16 vCPUs (AMD EPYC).", "r²SCAN single point with band energies, 7 runs (14 atoms): from 3 s (4×4×4 k-mesh, bands at 9 k-points) to 7 s (4×4×4 k-mesh, bands at 33 k-points) on 4 vCPUs, summing to 33 s.", "r²SCAN single point with band energies (112 atoms, 1 k-point, bands at 14 k-points): 49 s on 16 vCPUs (AMD EPYC).", "The learned potential PET-MAD, first guess at the structure, which DFT may not use (14 atoms): 13 s on 4 vCPUs (AMD EPYC).", "The learned potential PET-MAD, relaxations of the shaken end members, with the choice of their supercell (112 atoms): 45 s on 4 vCPUs (AMD EPYC).", "HSE06 single point with band energies, 4 runs (14 atoms, bands at 3 k-points): from 8 s (4×4×4 k-mesh) to 18 s (2×2×2 k-mesh) on 16 vCPUs (AMD EPYC), summing to 53 s.", "icet and the learned potential PET-MAD, search for a special quasirandom structure, and its relaxation to start DFT from (112 atoms): 51 s on 4 vCPUs (AMD EPYC).", "r²SCAN+SOC single point with band energies, 2 runs (14 atoms, 2×2×2 k-mesh, bands at 3 k-points): 5 to 11 s each on 4 vCPUs (AMD EPYC).", "HSE06 single point with unfolded bands (112 atoms, 1 k-point, bands at 3 k-points): 16 min on 16 vCPUs (AMD EPYC).", "Together these used 5.1 vCPU-hours.", "Its runs, timed or not, include those on its pure end members."]}}